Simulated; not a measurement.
{"formula": "CuMgAuO4", "space_group": "Imma", "property": "Bader charges", "method": {"name": "r²SCAN+U (U = 3 eV on Cu), with Bader's analysis of the density", "program": "our DFT code", "known_error": "In our tests on over 100 crystals, our DFT code's and VASP's mean charges of an element differed by 0.01 e in the median, and by about 0.3 e at most, in perchlorates, where our DFT code's match a calculation with all the electrons."}, "notes": ["Sites are numbered by element in the order of the structure's list, and are given only where an element's atoms differ by 0.05 e or more.", "A Bader charge is not an oxidation state: in a salt it's usually smaller, and in an alloy it also counts how the atoms share the space.", "Our own script averages the atoms' charges, and gives any maximum of the density on a bond between two like atoms of a non-metal or metalloid to those atoms.", "The values leave out spin–orbit coupling.", "The remaining notes are on the crystal's structure and ground state.", "r²SCAN+U puts Cu's and Ag's filled d levels too high, so such a compound's gap is typically 0.8 to 1.5 eV too narrow, and can close."], "structure": {"cell": {"a": 5.461, "b": 5.792, "c": 11.777}, "sites": [["Cu", "4c", 0.25, 0.25, 0.25], ["Mg", "4e", 0, 0.25, 0.6431], ["Au", "4a", 0, 0, 0], ["O", "8h", 0, 0.0393, 0.2643], ["O", "8i", 0.2376, 0.25, 0.9677]], "relaxed_in": "r²SCAN+U (U = 3 eV on Cu)", "starting_structure": "a calculated one from the Alexandria database"}, "values": {"mean_charges_e": {"Cu": 1.29, "Mg": 1.76, "Au": 1.21, "O": -1.06}, "charges_of_unlike_sites_e": {"O1": -1.09, "O2": -1.04}, "mean_basin_volumes_Å3": {"Cu": 10.3, "Mg": 5.5, "Au": 17.2, "O": 15.0}}, "ground_state": {"method": "r²SCAN+U", "program": "our DFT code", "energy_above_hull_meV_per_atom": 122, "magnetic_order": "none"}, "run_times": {"this_property": ["Our DFT code, r²SCAN+U single point with Bader charges (14 atoms, 200 k-points): 33 s on 4 vCPUs (Intel Xeon)."]}}